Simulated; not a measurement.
{"formula": "K4AuOCl", "space_group": "Cmcm", "property": "relaxed structure and formation energy", "method": {"name": "r²SCAN+rVV10", "program": "our DFT code"}, "notes": ["A learned potential took the relaxation's first steps, and DFT finished it. No distortion of lower symmetry was looked for, except any that an order of spins or orbitals brings, so the crystal may be unstable against one.", "The values with spin–orbit coupling rest on a further run, with no atom moved. All the others leave it out. In our tests on six compounds, our DFT code and VASP differed by 0.01 eV per atom on average in the coupling's effect on the formation energy.", "The hull is built from a list of measured and predicted phases of these elements, in the same method. Most of those were relaxed by a learned potential and then loosely by DFT, which in a few left the potential's cell as it was.", "In our tests the cohesive energies of 22 transition metals missed by 0.4 eV per atom on average, and a compound carries its elements' errors in proportion.", "A label such as K1 counts that element's sites, in the structure's order.", "The formation energy is relative to bcc K, fcc Au, O₂ molecules and Cl₂ molecules.", "Our list of phases has no other structure of this formula, so none was compared.", "In our tests on compounds of Rh, Ir, Pd, Pt or Au with oxygen or a halogen, the gap in r²SCAN+rVV10 was typically 30 to 50% narrower than HSE06's, which may itself be too wide."], "structure": {"cell": {"a": 7.177, "b": 16.074, "c": 7.201}, "sites": [["K", "4c", 0, 0.0875, 0.25], ["K", "4c", 0, 0.404, 0.25], ["K", "8d", 0.25, 0.25, 0], ["Au", "4c", 0, 0.6051, 0.25], ["O", "4c", 0, 0.2468, 0.25], ["Cl", "4c", 0, 0.8893, 0.25]], "relaxed_in": "r²SCAN+rVV10", "before_relaxation": {"source": "a calculated one from the Alexandria database", "space_group": "Cmcm", "cell": {"a": 7.387, "b": 16.517, "c": 7.402}, "sites": [["K", "4c", 0, 0.0891, 0.25], ["K", "4c", 0, 0.4027, 0.25], ["K", "8d", 0.25, 0.25, 0], ["Au", "4c", 0, 0.6036, 0.25], ["O", "4c", 0, 0.2472, 0.25], ["Cl", "4c", 0, 0.8915, 0.25]]}}, "values": {"formation_energy_eV_per_atom": -1.202, "energy_above_hull_meV_per_atom": 49, "cohesive_energy_eV_per_atom": 2.87, "band_gap_eV": 1.15, "gap_is_direct": false, "least_direct_gap_eV": 1.37, "density_g_per_cm3": 3.24, "volume_Å3_per_atom": 29.67, "magnetic_order": "none", "formation_energy_with_spin_orbit_eV_per_atom": -1.183, "band_gap_with_spin_orbit_eV": 1.08, "least_direct_gap_with_spin_orbit_eV": 1.28, "dimensions_of_bonding": 3, "is_polar": false, "nearest_neighbours_Å": {"K–O": 2.53, "K–Cl": 3.19, "K–Au": 3.23}, "neighbours": {"K1": "1 O at 2.56 Å, 3 Cl (1 at 3.19 and 2 at 3.62 Å) and 2 Au at 3.60 Å", "K2": "1 O at 2.53 Å, 3 Au (1 at 3.23 and 2 at 3.60 Å), 4 K at 3.55 Å and 2 Cl at 3.60 Å", "K3": "2 O at 2.54 Å (180° apart), 2 Cl at 3.39 Å and 2 Au at 3.45 Å", "Au": "9 K (1 at 3.23, 4 at 3.45 and 4 at 3.60 Å)", "O": "6 K (1 at 2.53, 4 at 2.54 and 1 at 2.56 Å) [OK₆ octahedron]", "Cl": "9 K at 3.19 to 3.62 Å"}, "lowest_mixture_of_other_formulas": [{"formula": "K2O", "space_group": "Fm-3m", "share_of_atoms": 0.429, "formation_energy_eV_per_atom": -1.214, "structure_is_from": "the Materials Project"}, {"formula": "KCl", "space_group": "Fm-3m", "share_of_atoms": 0.286, "formation_energy_eV_per_atom": -2.288, "structure_is_from": "the Materials Project"}, {"formula": "K3Au2", "space_group": "C2/c", "share_of_atoms": 0.143, "formation_energy_eV_per_atom": -0.233, "structure_is_from": "our own calculations"}, {"formula": "K2Au3", "space_group": "Immm", "share_of_atoms": 0.143, "formation_energy_eV_per_atom": -0.31, "structure_is_from": "the Materials Project"}], "energy_above_that_mixture_meV_per_atom": 49}, "notes_on_the_results": {"notes": ["No moments survive from a start with parallel spins.", "The band gap is indirect, from Γ to a point near k = (0.52, 0.08, 0). The least direct gap lies at a point near k = (0.41, 0.53, 0.33). Here k is in the reciprocal axes of the conventional cell."], "on_the_method": {"known_error": "On compounds with a large volume per atom in our tests, it missed measured formation enthalpies by 0.06 eV per atom and volumes by 1.7% on average. Its competing phases and elements may have used any of our builds. Put on one zero, their energies agreed within 0.13 meV per atom in nine of ten, but about one magnetic run in fifty ended in another state."}}, "run_times": {"relaxation_and_ground_state": ["The learned potential PET-MAD, first guess at the structure, which DFT may not use (14 atoms): 13 s on 4 vCPUs (AMD EPYC).", "Our DFT code, r²SCAN+rVV10 single point, 2 runs (14 atoms): 11 s (3×3×3 k-mesh) and 42 s (36 k-points, spin-polarised) on 4 vCPUs (Intel Xeon).", "Our DFT code, r²SCAN+rVV10 single point (14 atoms, 120 k-points): 15 s on 16 vCPUs (Intel Xeon).", "Our DFT code, r²SCAN+rVV10 relaxation (14 atoms, 36 k-points, 4 steps): 9 s on 16 vCPUs (Intel Xeon).", "Our DFT code, r²SCAN+rVV10 single point with band energies, 3 runs (14 atoms, 36 k-points): from 11 s (bands at 33 k-points) to 13 s (bands at 51 k-points) on 16 vCPUs (Intel Xeon), summing to 36 s.", "Our DFT code, r²SCAN+rVV10+SOC single point with band energies (14 atoms, 3×3×3 k-mesh, bands at 13 k-points): 18 s on 16 vCPUs (Intel Xeon).", "Together these used 25 vCPU-minutes."]}}